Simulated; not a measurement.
{"material": "amorphous Al₀.₉B₀.₁O₀.₆N₀.₆ on GaN", "family": "amorphous insulators on GaN and silicon carbide", "design": {"channel": "GaN", "host": "Al", "guest": "B", "share": 0.1, "nitrogen": 0.5}, "what": "one periodic stack of amorphous Al₀.₉B₀.₁O₀.₆N₀.₆ and GaN(0001), with two interfaces", "formula": "Al58Ga120B6H18N162O42", "method": "Quenched from the melt with the learned potential PET-MAD, and partly relaxed in r²SCAN with the channel's inner planes held. The barriers use this stack's line-up, HSE06 edges for the channel, and dielectric-dependent PBE0 edges for the vibrating glass. The channel is two mirrored halves, whose backs are capped with hydrogen and face each other across a gap.", "check_against_measurements": {"summary": "Barriers for holes were compared with 18 photoemission values from three groups, mostly of simple oxides on GaN. A change of insulator within one group's values was 0.63 eV off, against 1.03 eV for predicting no change, but among the metal oxides alone it was hardly better than predicting no change. Barriers for electrons failed the same check (1.6 eV off, no better than no change), and oxynitrides, the interface's own dipole and the other properties are unchecked.", "properties": {"barrier for holes": {"bar": "missed, with an error in a change of 0.63 eV, where 0.5 was allowed and predicting no change gives 1.03", "least_change_taken_as_resolved": "0.65 eV"}}, "failed": {"barrier for electrons": "an error in a change of 1.63 eV, against a bar of 0.50 and 1.60 for predicting no change"}}, "known_limit": "Against 12 measured cases on GaN and SiC, ten of this method's conduction edges were within about 0.8 eV, as often high as low. MgO's was about 3 eV too low, and that of an oxide of Al and Ti 1.5 eV too high. So a change in the barrier for electrons between insulators was no better than predicting none.", "caveats": ["By our own rule, a cell is partly crystallised if its cations' strongest Bragg peak is over half a perfect crystal's. Glassy ones have 0.15 to 0.4 of it, and some lie between.", "The hybrid's gaps of these glasses can miss those of real films by about 2 eV either way. Silica's is 9.9 eV against a measured 8.9 (Afanas'ev and Stesmans, 2000), and MgO's barriers on GaN are 2.3 eV for holes and 0.1 for electrons, against a measured 1.2 and 2.8 (Supardan and colleagues, 2019)."], "against_photoemission": "This very pair wasn't compared. In the check's Al₂O₃ on GaN, the insulator's conduction edge over the channel's valence edge is 0.13 eV above the median of 3 series of measurements (whose values span 0.8 eV), and the barrier for holes is within 0.1 eV of the median of 2 series of measurements (whose values span 0.8 eV). Nitrogen moves the valence edge, and this design may miss by another amount.", "quench_ps": 13.8, "partly_crystallised": false, "strongest_bragg_peak_of_the_cations": 0.258, "barriers_ev": {"electrons": 1.358, "holes": 0.47}, "r2scan_gap_at_one_k_point_ev": 1.59, "largest_force_left_ev_angstrom": 0.067, "structure_from_learned_potential": {"lattice_angstrom": [[9.567, 5.524, 0.0], [-9.567, 5.524, 0.0], [0.0, 0.0, 45.808]], "sites_fractional": [["Ga", 0.0041, 0.499, 0.6113], ["Ga", 0.1752, 0.834, 0.6116], ["Ga", 0.0056, 0.9962, 0.61], ["Ga", 0.1748, 0.3349, 0.6103], ["Ga", 0.3413, 0.6635, 0.6168], ["Ga", 0.3409, 0.1645, 0.6118], ["Ga", 0.5084, 0.5005, 0.6132], ["Ga", 0.67, 0.83, 0.6099], ["Ga", 0.5095, 0.9982, 0.6125], ["Ga", 0.6729, 0.3301, 0.6119], ["Ga", 0.84, 0.6657, 0.6122], ["Ga", 0.8385, 0.1636, 0.6125], ["N", 0.1742, 0.6653, 0.6002], ["N", 0.3417, 0.9992, 0.5982], ["N", 0.1735, 0.1657, 0.5989], ["N", 0.3416, 0.5006, 0.5983], ["N", 0.5024, 0.8297, 0.5982], ["N", 0.5056, 0.3321, 0.5983], ["N", 0.6735, 0.6649, 0.5979], ["N", 0.8383, 0.9984, 0.5978], ["N", 0.6734, 0.1646, 0.5978], ["N", 0.8379, 0.4987, 0.5978], ["N", 0.0071, 0.8303, 0.5975], ["N", 0.0044, 0.3316, 0.5982], ["Ga", 0.1687, 0.6665, 0.5565], ["Ga", 0.3347, 1.0, 0.5556], ["Ga", 0.168, 0.1669, 0.5555], ["Ga", 0.3352, 0.5015, 0.5561], ["Ga", 0.4992, 0.8323, 0.5559], ["Ga", 0.5008, 0.3337, 0.5558], ["Ga", 0.6673, 0.6659, 0.5555], ["Ga", 0.8335, 0.0001, 0.5553], ["Ga", 0.6673, 0.1662, 0.5556], ["Ga", 0.8337, 0.4998, 0.5555], ["Ga", 0.0005, 0.8322, 0.5553], ["Ga", 1.0, 0.3329, 0.5556], ["N", 0.0, 0.5, 0.5418], ["N", 0.1667, 0.8333, 0.5418], ["N", 0.0, 0.0, 0.5418], ["N", 0.1667, 0.3333, 0.5418], ["N", 0.3333, 0.6667, 0.5418], ["N", 0.3333, 0.1667, 0.5418], ["N", 0.5, 0.5, 0.5418], ["N", 0.6667, 0.8333, 0.5418], ["N", 0.5, 0.0, 0.5418], ["N", 0.6667, 0.3333, 0.5418], ["N", 0.8333, 0.6667, 0.5418], ["N", 0.8333, 0.1667, 0.5418], ["Ga", 0.0, 0.5, 0.4991], ["Ga", 0.1667, 0.8333, 0.4991], ["Ga", 0.0, 0.0, 0.4991], ["Ga", 0.1667, 0.3333, 0.4991], ["Ga", 0.3333, 0.6667, 0.4991], ["Ga", 0.3333, 0.1667, 0.4991], ["Ga", 0.5, 0.5, 0.4991], ["Ga", 0.6667, 0.8333, 0.4991], ["Ga", 0.5, 0.0, 0.4991], ["Ga", 0.6667, 0.3333, 0.4991], ["Ga", 0.8333, 0.6667, 0.4991], ["Ga", 0.8333, 0.1667, 0.4991], ["N", 0.1667, 0.6667, 0.4851], ["N", 0.3333, 1.0, 0.4851], ["N", 0.1667, 0.1667, 0.4851], ["N", 0.3333, 0.5, 0.4851], ["N", 0.5, 0.8333, 0.4851], ["N", 0.5, 0.3333, 0.4851], ["N", 0.6667, 0.6667, 0.4851], ["N", 0.8333, 1.0, 0.4851], ["N", 0.6667, 0.1667, 0.4851], ["N", 0.8333, 0.5, 0.4851], ["N", 0.0, 0.8333, 0.4851], ["N", 1.0, 0.3333, 0.4851], ["Ga", 0.1667, 0.6667, 0.4424], ["Ga", 0.3333, 1.0, 0.4424], ["Ga", 0.1667, 0.1667, 0.4424], ["Ga", 0.3333, 0.5, 0.4424], ["Ga", 0.5, 0.8333, 0.4424], ["Ga", 0.5, 0.3333, 0.4424], ["Ga", 0.6667, 0.6667, 0.4424], ["Ga", 0.8333, 1.0, 0.4424], ["Ga", 0.6667, 0.1667, 0.4424], ["Ga", 0.8333, 0.5, 0.4424], ["Ga", 0.0, 0.8333, 0.4424], ["Ga", 1.0, 0.3333, 0.4424], ["N", 0.0, 0.5, 0.4284], ["N", 0.1667, 0.8333, 0.4284], ["N", 0.0, 0.0, 0.4284], ["N", 0.1667, 0.3333, 0.4284], ["N", 0.3333, 0.6667, 0.4284], ["N", 0.3333, 0.1667, 0.4284], ["N", 0.5, 0.5, 0.4284], ["N", 0.6667, 0.8333, 0.4284], ["N", 0.5, 0.0, 0.4284], ["N", 0.6667, 0.3333, 0.4284], ["N", 0.8333, 0.6667, 0.4284], ["N", 0.8333, 0.1667, 0.4284], ["Ga", 0.0, 0.5, 0.3857], ["Ga", 0.1667, 0.8333, 0.3857], ["Ga", 0.0, 0.0, 0.3857], ["Ga", 0.1667, 0.3333, 0.3857], ["Ga", 0.3333, 0.6667, 0.3857], ["Ga", 0.3333, 0.1667, 0.3857], ["Ga", 0.5, 0.5, 0.3857], ["Ga", 0.6667, 0.8333, 0.3857], ["Ga", 0.5, 0.0, 0.3857], ["Ga", 0.6667, 0.3333, 0.3857], ["Ga", 0.8333, 0.6667, 0.3857], ["Ga", 0.8333, 0.1667, 0.3857], ["N", 0.1667, 0.6667, 0.3717], ["N", 0.3333, 1.0, 0.3717], ["N", 0.1667, 0.1667, 0.3717], ["N", 0.3333, 0.5, 0.3717], ["N", 0.5, 0.8333, 0.3717], ["N", 0.5, 0.3333, 0.3717], ["N", 0.6667, 0.6667, 0.3717], ["N", 0.8333, 1.0, 0.3717], ["N", 0.6667, 0.1667, 0.3717], ["N", 0.8333, 0.5, 0.3717], ["N", 0.0, 0.8333, 0.3717], ["N", 1.0, 0.3333, 0.3717], ["H", 0.3333, 1.0, 0.3495], ["H", 0.1667, 0.1667, 0.3495], ["H", 0.3333, 0.5, 0.3495], ["H", 0.5, 0.8333, 0.3495], ["H", 0.6667, 0.6667, 0.3495], ["H", 0.6667, 0.1667, 0.3495], ["H", 0.8333, 0.5, 0.3495], ["H", 0.0, 0.8333, 0.3495], ["H", 1.0, 0.3333, 0.3495], ["Ga", 0.9993, 0.5113, 0.9963], ["Ga", 0.1693, 0.8472, 0.001], ["Ga", 0.9988, 0.0074, 0.0005], ["Ga", 0.161, 0.348, 0.9961], ["Ga", 0.335, 0.6797, 0.9991], ["Ga", 0.3299, 0.179, 0.9972], ["Ga", 0.4994, 0.5063, 0.9991], ["Ga", 0.6654, 0.8394, 0.0014], ["Ga", 0.5031, 0.0127, 0.0043], ["Ga", 0.6636, 0.3365, 0.0015], ["Ga", 0.8312, 0.6708, 0.0004], ["Ga", 0.8346, 0.1774, 0.9979], ["N", 0.1665, 0.6765, 0.0128], ["N", 0.3339, 0.0135, 0.0147], ["N", 0.1606, 0.1781, 0.0132], ["N", 0.3326, 0.5095, 0.0125], ["N", 0.5009, 0.8416, 0.0147], ["N", 0.4976, 0.3398, 0.014], ["N", 0.6648, 0.6717, 0.0146], ["N", 0.8321, 0.0074, 0.0132], ["N", 0.6705, 0.1758, 0.0156], ["N", 0.833, 0.5048, 0.0135], ["N", 0.9989, 0.8392, 0.014], ["N", 0.9995, 0.3459, 0.0131], ["Ga", 0.1661, 0.667, 0.0559], ["Ga", 0.3328, 0.0023, 0.057], ["Ga", 0.1663, 0.169, 0.0558], ["Ga", 0.3326, 0.5002, 0.0556], ["Ga", 0.4998, 0.8333, 0.0572], ["Ga", 0.499, 0.3336, 0.0564], ["Ga", 0.666, 0.6664, 0.0569], ["Ga", 0.8336, 0.0016, 0.0563], ["Ga", 0.6686, 0.1685, 0.0575], ["Ga", 0.8342, 0.5003, 0.0563], ["Ga", 0.9997, 0.834, 0.0567], ["Ga", 0.0009, 0.3353, 0.0555], ["N", 0.0, 0.5, 0.0707], ["N", 0.1667, 0.8333, 0.0707], ["N", 0.0, 0.0, 0.0707], ["N", 0.1667, 0.3333, 0.0707], ["N", 0.3333, 0.6667, 0.0707], ["N", 0.3333, 0.1667, 0.0707], ["N", 0.5, 0.5, 0.0707], ["N", 0.6667, 0.8333, 0.0707], ["N", 0.5, 0.0, 0.0707], ["N", 0.6667, 0.3333, 0.0707], ["N", 0.8333, 0.6667, 0.0707], ["N", 0.8333, 0.1667, 0.0707], ["Ga", 0.0, 0.5, 0.1134], ["Ga", 0.1667, 0.8333, 0.1134], ["Ga", 0.0, 0.0, 0.1134], ["Ga", 0.1667, 0.3333, 0.1134], ["Ga", 0.3333, 0.6667, 0.1134], ["Ga", 0.3333, 0.1667, 0.1134], ["Ga", 0.5, 0.5, 0.1134], ["Ga", 0.6667, 0.8333, 0.1134], ["Ga", 0.5, 0.0, 0.1134], ["Ga", 0.6667, 0.3333, 0.1134], ["Ga", 0.8333, 0.6667, 0.1134], ["Ga", 0.8333, 0.1667, 0.1134], ["N", 0.1667, 0.6667, 0.1274], ["N", 0.3333, 1.0, 0.1274], ["N", 0.1667, 0.1667, 0.1274], ["N", 0.3333, 0.5, 0.1274], ["N", 0.5, 0.8333, 0.1274], ["N", 0.5, 0.3333, 0.1274], ["N", 0.6667, 0.6667, 0.1274], ["N", 0.8333, 1.0, 0.1274], ["N", 0.6667, 0.1667, 0.1274], ["N", 0.8333, 0.5, 0.1274], ["N", 0.0, 0.8333, 0.1274], ["N", 1.0, 0.3333, 0.1274], ["Ga", 0.1667, 0.6667, 0.1701], ["Ga", 0.3333, 1.0, 0.1701], ["Ga", 0.1667, 0.1667, 0.1701], ["Ga", 0.3333, 0.5, 0.1701], ["Ga", 0.5, 0.8333, 0.1701], ["Ga", 0.5, 0.3333, 0.1701], ["Ga", 0.6667, 0.6667, 0.1701], ["Ga", 0.8333, 1.0, 0.1701], ["Ga", 0.6667, 0.1667, 0.1701], ["Ga", 0.8333, 0.5, 0.1701], ["Ga", 0.0, 0.8333, 0.1701], ["Ga", 1.0, 0.3333, 0.1701], ["N", 0.0, 0.5, 0.1841], ["N", 0.1667, 0.8333, 0.1841], ["N", 0.0, 0.0, 0.1841], ["N", 0.1667, 0.3333, 0.1841], ["N", 0.3333, 0.6667, 0.1841], ["N", 0.3333, 0.1667, 0.1841], ["N", 0.5, 0.5, 0.1841], ["N", 0.6667, 0.8333, 0.1841], ["N", 0.5, 0.0, 0.1841], ["N", 0.6667, 0.3333, 0.1841], ["N", 0.8333, 0.6667, 0.1841], ["N", 0.8333, 0.1667, 0.1841], ["Ga", 0.0, 0.5, 0.2268], ["Ga", 0.1667, 0.8333, 0.2268], ["Ga", 0.0, 0.0, 0.2268], ["Ga", 0.1667, 0.3333, 0.2268], ["Ga", 0.3333, 0.6667, 0.2268], ["Ga", 0.3333, 0.1667, 0.2268], ["Ga", 0.5, 0.5, 0.2268], ["Ga", 0.6667, 0.8333, 0.2268], ["Ga", 0.5, 0.0, 0.2268], ["Ga", 0.6667, 0.3333, 0.2268], ["Ga", 0.8333, 0.6667, 0.2268], ["Ga", 0.8333, 0.1667, 0.2268], ["N", 0.1667, 0.6667, 0.2408], ["N", 0.3333, 1.0, 0.2408], ["N", 0.1667, 0.1667, 0.2408], ["N", 0.3333, 0.5, 0.2408], ["N", 0.5, 0.8333, 0.2408], ["N", 0.5, 0.3333, 0.2408], ["N", 0.6667, 0.6667, 0.2408], ["N", 0.8333, 1.0, 0.2408], ["N", 0.6667, 0.1667, 0.2408], ["N", 0.8333, 0.5, 0.2408], ["N", 0.0, 0.8333, 0.2408], ["N", 1.0, 0.3333, 0.2408], ["H", 0.3333, 1.0, 0.263], ["H", 0.1667, 0.1667, 0.263], ["H", 0.3333, 0.5, 0.263], ["H", 0.5, 0.8333, 0.263], ["H", 0.6667, 0.6667, 0.263], ["H", 0.6667, 0.1667, 0.263], ["H", 0.8333, 0.5, 0.263], ["H", 0.0, 0.8333, 0.263], ["H", 1.0, 0.3333, 0.263], ["N", 0.813, 0.6592, 0.9588], ["Al", 0.1077, 0.7124, 0.8809], ["Al", 0.3464, 0.4429, 0.7408], ["O", 0.9847, 0.9663, 0.9587], ["Al", 0.6595, 0.1733, 0.9457], ["O", 0.4074, 0.8581, 0.7503], ["O", 0.6911, 0.1805, 0.708], ["B", 0.1172, 0.2723, 0.7811], ["N", 0.5758, 0.863, 0.7075], ["O", 0.6514, 0.626, 0.7086], ["N", 0.0136, 0.5329, 0.9533], ["Al", 0.0115, 0.3366, 0.6651], ["Al", 0.0978, 0.4448, 0.8768], ["N", 0.8673, 0.4729, 0.8113], ["O", 0.9548, 0.93, 0.8525], ["N", 0.4243, 0.6923, 0.8028], ["O", 0.1836, 0.871, 0.6525], ["N", 0.5175, 0.4952, 0.6552], ["Al", 0.5573, 0.0094, 0.7262], ["N", 0.4594, 0.8585, 0.8603], ["Al", 0.42, 0.4973, 0.8788], ["B", 0.5021, 0.0667, 0.8949], ["O", 0.1679, 0.6187, 0.7904], ["N", 0.3809, 0.9366, 0.9094], ["O", 0.6811, 0.374, 0.7539], ["O", 0.9981, 0.7972, 0.8053], ["Al", 0.3352, 0.7854, 0.786], ["Al", 0.5313, 0.3297, 0.7755], ["N", 0.2019, 0.6185, 0.8981], ["N", 0.4974, 0.5062, 0.9559], ["Al", 0.9355, 0.632, 0.9352], ["Al", 0.6326, 0.4652, 0.7239], ["N", 0.8501, 0.6647, 0.6543], ["N", 0.8258, 0.1981, 0.9579], ["Al", 0.9894, 0.5242, 0.7791], ["N", 0.2921, 0.1904, 0.9577], ["O", 0.2053, 0.8937, 0.9601], ["Al", 0.0231, 0.2604, 0.8299], ["Al", 0.3479, 0.4899, 0.6684], ["Al", 0.1276, 0.5109, 0.7271], ["N", 0.939, 0.6563, 0.7645], ["Al", 0.9679, 0.3447, 0.9404], ["Al", 0.8706, 0.0097, 0.6695], ["Al", 0.3913, 0.769, 0.8943], ["Al", 0.5235, 0.3063, 0.8526], ["O", 0.8233, 0.8575, 0.6919], ["O", 0.3403, 0.2874, 0.8577], ["Al", 0.822, 0.8241, 0.9468], ["N", 0.1961, 0.8772, 0.8562], ["N", 0.6768, 0.3259, 0.6539], ["Al", 0.1376, 0.2529, 0.7118], ["Al", 0.502, 0.6767, 0.9446], ["N", 0.3748, 0.0006, 0.708], ["Al", 0.1929, 0.5761, 0.9397], ["N", 0.4229, 0.9681, 0.8044], ["Al", 0.0059, 0.9761, 0.7187], ["Al", 0.6586, 0.4852, 0.946], ["Al", 0.0131, 0.8328, 0.6678], ["O", 0.1752, 0.3605, 0.6509], ["N", 0.8473, 0.1621, 0.6551], ["O", 0.5996, 0.7401, 0.7543], ["Al", 0.7953, 0.1777, 0.8851], ["Al", 0.25, 0.5287, 0.8148], ["N", 0.9596, 0.5804, 0.8605], ["N", 0.3033, 0.5755, 0.7389], ["N", 0.0603, 0.446, 0.836], ["O", 0.6654, 0.816, 0.9595], ["O", 0.2113, 0.0755, 0.8121], ["Al", 0.0918, 0.9236, 0.8325], ["N", 0.5183, 0.996, 0.6547], ["Al", 0.515, 0.3285, 0.6658], ["Al", 0.8284, 0.0394, 0.7718], ["O", 0.8677, 0.9417, 0.7453], ["Al", 0.3168, 0.037, 0.7867], ["Al", 0.4767, 0.7321, 0.8414], ["Al", 0.6823, 0.1654, 0.6682], ["Al", 0.3139, 0.3566, 0.9448], ["Al", 0.3648, 0.1534, 0.7216], ["O", 0.1024, 0.2796, 0.8672], ["N", 0.6799, 0.6298, 0.8092], ["O", 0.9764, 0.471, 0.6527], ["Al", 0.2074, 0.2258, 0.885], ["O", 0.1914, 0.1212, 0.7202], ["O", 0.5128, 0.03, 0.9637], ["N", 0.9283, 0.3509, 0.8983], ["N", 0.1495, 0.0559, 0.9022], ["O", 0.5049, 0.3075, 0.7044], ["O", 0.8392, 0.1096, 0.8544], ["O", 0.4073, 0.1641, 0.7593], ["Al", 0.519, 0.83, 0.6687], ["N", 0.0442, 0.8375, 0.708], ["O", 0.3433, 0.5518, 0.8514], ["O", 0.9909, 0.9712, 0.6501], ["O", 0.6793, 0.0681, 0.7587], ["N", 0.0313, 0.772, 0.9087], ["N", 0.8151, 0.4932, 0.7071], ["N", 0.371, 0.6616, 0.6573], ["Al", 0.9843, 0.8915, 0.8912], ["Al", 0.7899, 0.3401, 0.7302], ["O", 0.7099, 0.2145, 0.8101], ["Al", 0.3901, 0.9581, 0.8446], ["N", 0.4945, 0.672, 0.9044], ["O", 0.3201, 0.3729, 0.906], ["O", 0.3729, 0.1625, 0.653], ["Al", 0.3125, 0.2655, 0.8192], ["B", 0.0497, 0.7885, 0.7771], ["O", 0.8132, 0.8338, 0.9072], ["Al", 0.2182, 0.8539, 0.7269], ["N", 0.2153, 0.3484, 0.805], ["Al", 0.6944, 0.6765, 0.6703], ["N", 0.4888, 0.2981, 0.8128], ["O", 0.3109, 0.3891, 0.7021], ["N", 0.7146, 0.9364, 0.8027], ["Al", 0.828, 0.445, 0.8842], ["O", 0.0638, 0.371, 0.7017], ["B", 0.9718, 0.5085, 0.8366], ["O", 0.1243, 0.6654, 0.7202], ["B", 0.6487, 0.6289, 0.84], ["O", 0.9859, 0.1088, 0.6985], ["N", 0.4488, 0.1194, 0.871], ["B", 0.7555, 0.3351, 0.8237], ["N", 0.6413, 0.1346, 0.9058], ["O", 0.7122, 0.3382, 0.8533], ["N", 0.1828, 0.881, 0.7662], ["N", 0.357, 0.7181, 0.9564], ["Al", 0.6169, 0.0417, 0.7968], ["N", 0.9783, 0.1826, 0.7908], ["Al", 0.6088, 0.7408, 0.7924], ["Al", 0.6603, 0.7109, 0.8879], ["N", 0.6582, 0.7635, 0.8504], ["O", 0.9612, 0.415, 0.7489], ["N", 0.1632, 0.3933, 0.9523], ["Al", 0.8345, 0.625, 0.8001], ["Al", 0.8337, 0.4929, 0.6672], ["Al", 0.9564, 0.6564, 0.7235], ["Al", 0.1589, 0.0234, 0.944], ["Al", 0.2709, 0.9954, 0.8887], ["Al", 0.7098, 0.8105, 0.7231], ["O", 0.168, 0.2986, 0.7519], ["O", 0.6735, 0.8264, 0.6514], ["O", 0.6457, 0.327, 0.9598], ["O", 0.7666, 0.5001, 0.914], ["Al", 0.4541, 0.7386, 0.7358], ["N", 0.5955, 0.5257, 0.8644], ["Al", 0.3608, 0.893, 0.948], ["Al", 0.3558, 0.9981, 0.6677], ["Al", 0.7949, 0.942, 0.8391], ["O", 0.4956, 0.4401, 0.7522]]}, "structure_after_r2scan": {"lattice_angstrom": [[9.567, 5.524, 0.0], [-9.567, 5.524, 0.0], [0.0, 0.0, 45.808]], "sites_fractional": [["Ga", 0.0003, 0.4955, 0.6118], ["Ga", 0.1712, 0.831, 0.6118], ["Ga", 0.0022, 0.993, 0.6107], ["Ga", 0.1712, 0.332, 0.6105], ["Ga", 0.3381, 0.6597, 0.617], ["Ga", 0.3377, 0.1612, 0.612], ["Ga", 0.5045, 0.4969, 0.6137], ["Ga", 0.667, 0.8273, 0.6103], ["Ga", 0.5054, 0.9946, 0.6128], ["Ga", 0.6691, 0.3265, 0.6123], ["Ga", 0.8362, 0.662, 0.6126], ["Ga", 0.8346, 0.1599, 0.6128], ["N", 0.1706, 0.6623, 0.6004], ["N", 0.3381, 0.996, 0.5983], ["N", 0.1703, 0.1625, 0.5992], ["N", 0.3384, 0.4974, 0.5984], ["N", 0.4996, 0.8268, 0.5984], ["N", 0.5024, 0.329, 0.5985], ["N", 0.67, 0.6622, 0.5982], ["N", 0.8357, 0.9954, 0.598], ["N", 0.6699, 0.1613, 0.598], ["N", 0.8347, 0.4954, 0.5981], ["N", 0.0036, 0.8275, 0.5977], ["N", 0.001, 0.3287, 0.5983], ["Ga", 0.1681, 0.6661, 0.5567], ["Ga", 0.3344, 0.9997, 0.5557], ["Ga", 0.1676, 0.1665, 0.5558], ["Ga", 0.335, 0.5012, 0.5562], ["Ga", 0.499, 0.8321, 0.5561], ["Ga", 0.5005, 0.3335, 0.556], ["Ga", 0.6669, 0.6656, 0.5558], ["Ga", 0.8333, 0.9998, 0.5555], ["Ga", 0.6669, 0.1659, 0.5558], ["Ga", 0.8333, 0.4995, 0.5557], ["Ga", 0.0002, 0.8319, 0.5555], ["Ga", 0.9996, 0.3326, 0.5557], ["N", 0.0, 0.5, 0.5418], ["N", 0.1667, 0.8333, 0.5418], ["N", 0.0, 0.0, 0.5418], ["N", 0.1667, 0.3333, 0.5418], ["N", 0.3333, 0.6667, 0.5418], ["N", 0.3333, 0.1667, 0.5418], ["N", 0.5, 0.5, 0.5418], ["N", 0.6667, 0.8333, 0.5418], ["N", 0.5, 0.0, 0.5418], ["N", 0.6667, 0.3333, 0.5418], ["N", 0.8333, 0.6667, 0.5418], ["N", 0.8333, 0.1667, 0.5418], ["Ga", 0.0, 0.5, 0.4991], ["Ga", 0.1667, 0.8333, 0.4991], ["Ga", 0.0, 0.0, 0.4991], ["Ga", 0.1667, 0.3333, 0.4991], ["Ga", 0.3333, 0.6667, 0.4991], ["Ga", 0.3333, 0.1667, 0.4991], ["Ga", 0.5, 0.5, 0.4991], ["Ga", 0.6667, 0.8333, 0.4991], ["Ga", 0.5, 0.0, 0.4991], ["Ga", 0.6667, 0.3333, 0.4991], ["Ga", 0.8333, 0.6667, 0.4991], ["Ga", 0.8333, 0.1667, 0.4991], ["N", 0.1667, 0.6667, 0.4851], ["N", 0.3333, 1.0, 0.4851], ["N", 0.1667, 0.1667, 0.4851], ["N", 0.3333, 0.5, 0.4851], ["N", 0.5, 0.8333, 0.4851], ["N", 0.5, 0.3333, 0.4851], ["N", 0.6667, 0.6667, 0.4851], ["N", 0.8333, 1.0, 0.4851], ["N", 0.6667, 0.1667, 0.4851], ["N", 0.8333, 0.5, 0.4851], ["N", 0.0, 0.8333, 0.4851], ["N", 1.0, 0.3333, 0.4851], ["Ga", 0.1667, 0.6667, 0.4424], ["Ga", 0.3333, 1.0, 0.4424], ["Ga", 0.1667, 0.1667, 0.4424], ["Ga", 0.3333, 0.5, 0.4424], ["Ga", 0.5, 0.8333, 0.4424], ["Ga", 0.5, 0.3333, 0.4424], ["Ga", 0.6667, 0.6667, 0.4424], ["Ga", 0.8333, 1.0, 0.4424], ["Ga", 0.6667, 0.1667, 0.4424], ["Ga", 0.8333, 0.5, 0.4424], ["Ga", 0.0, 0.8333, 0.4424], ["Ga", 1.0, 0.3333, 0.4424], ["N", 0.0, 0.5, 0.4284], ["N", 0.1667, 0.8333, 0.4284], ["N", 0.0, 0.0, 0.4284], ["N", 0.1667, 0.3333, 0.4284], ["N", 0.3333, 0.6667, 0.4284], ["N", 0.3333, 0.1667, 0.4284], ["N", 0.5, 0.5, 0.4284], ["N", 0.6667, 0.8333, 0.4284], ["N", 0.5, 0.0, 0.4284], ["N", 0.6667, 0.3333, 0.4284], ["N", 0.8333, 0.6667, 0.4284], ["N", 0.8333, 0.1667, 0.4284], ["Ga", 0.0, 0.5, 0.3857], ["Ga", 0.1667, 0.8333, 0.3857], ["Ga", 0.0, 0.0, 0.3857], ["Ga", 0.1667, 0.3333, 0.3857], ["Ga", 0.3333, 0.6667, 0.3857], ["Ga", 0.3333, 0.1667, 0.3857], ["Ga", 0.5, 0.5, 0.3857], ["Ga", 0.6667, 0.8333, 0.3857], ["Ga", 0.5, 0.0, 0.3857], ["Ga", 0.6667, 0.3333, 0.3857], ["Ga", 0.8333, 0.6667, 0.3857], ["Ga", 0.8333, 0.1667, 0.3857], ["N", 0.1667, 0.6667, 0.3717], ["N", 0.3333, 1.0, 0.3717], ["N", 0.1667, 0.1667, 0.3717], ["N", 0.3333, 0.5, 0.3717], ["N", 0.5, 0.8333, 0.3717], ["N", 0.5, 0.3333, 0.3717], ["N", 0.6667, 0.6667, 0.3717], ["N", 0.8333, 1.0, 0.3717], ["N", 0.6667, 0.1667, 0.3717], ["N", 0.8333, 0.5, 0.3717], ["N", 0.0, 0.8333, 0.3717], ["N", 1.0, 0.3333, 0.3717], ["H", 0.3333, 1.0, 0.3495], ["H", 0.1667, 0.1667, 0.3495], ["H", 0.3333, 0.5, 0.3495], ["H", 0.5, 0.8333, 0.3495], ["H", 0.6667, 0.6667, 0.3495], ["H", 0.6667, 0.1667, 0.3495], ["H", 0.8333, 0.5, 0.3495], ["H", 0.0, 0.8333, 0.3495], ["H", 1.0, 0.3333, 0.3495], ["Ga", 0.9971, 0.5069, 0.9967], ["Ga", 0.1674, 0.8433, 0.0014], ["Ga", 0.9968, 0.0036, 0.0006], ["Ga", 0.1585, 0.3441, 0.9964], ["Ga", 0.3328, 0.6754, 0.9995], ["Ga", 0.3277, 0.1748, 0.9976], ["Ga", 0.4976, 0.5024, 0.9994], ["Ga", 0.6635, 0.8357, 0.0015], ["Ga", 0.5009, 0.0089, 0.0044], ["Ga", 0.6615, 0.3323, 0.0018], ["Ga", 0.8287, 0.6661, 0.0007], ["Ga", 0.8321, 0.1736, 0.9983], ["N", 0.1647, 0.6731, 0.0131], ["N", 0.3322, 0.01, 0.015], ["N", 0.1585, 0.1746, 0.0134], ["N", 0.3308, 0.5056, 0.0127], ["N", 0.4993, 0.8382, 0.0148], ["N", 0.4959, 0.3364, 0.0142], ["N", 0.6631, 0.6686, 0.0148], ["N", 0.8303, 0.0037, 0.0132], ["N", 0.668, 0.1721, 0.0158], ["N", 0.831, 0.5008, 0.0137], ["N", 0.9972, 0.8357, 0.0141], ["N", 0.9975, 0.3422, 0.0134], ["Ga", 0.1659, 0.6667, 0.0561], ["Ga", 0.3327, 0.0021, 0.0571], ["Ga", 0.1658, 0.1686, 0.0559], ["Ga", 0.3324, 0.4998, 0.0558], ["Ga", 0.4997, 0.833, 0.0573], ["Ga", 0.4988, 0.3333, 0.0565], ["Ga", 0.6658, 0.6661, 0.0569], ["Ga", 0.8334, 0.0012, 0.0563], ["Ga", 0.6682, 0.1681, 0.0575], ["Ga", 0.834, 0.4999, 0.0564], ["Ga", 0.9996, 0.8336, 0.0568], ["Ga", 0.0006, 0.3349, 0.0557], ["N", 0.0, 0.5, 0.0707], ["N", 0.1667, 0.8333, 0.0707], ["N", 0.0, 0.0, 0.0707], ["N", 0.1667, 0.3333, 0.0707], ["N", 0.3333, 0.6667, 0.0707], ["N", 0.3333, 0.1667, 0.0707], ["N", 0.5, 0.5, 0.0707], ["N", 0.6667, 0.8333, 0.0707], ["N", 0.5, 0.0, 0.0707], ["N", 0.6667, 0.3333, 0.0707], ["N", 0.8333, 0.6667, 0.0707], ["N", 0.8333, 0.1667, 0.0707], ["Ga", 0.0, 0.5, 0.1134], ["Ga", 0.1667, 0.8333, 0.1134], ["Ga", 0.0, 0.0, 0.1134], ["Ga", 0.1667, 0.3333, 0.1134], ["Ga", 0.3333, 0.6667, 0.1134], ["Ga", 0.3333, 0.1667, 0.1134], ["Ga", 0.5, 0.5, 0.1134], ["Ga", 0.6667, 0.8333, 0.1134], ["Ga", 0.5, 0.0, 0.1134], ["Ga", 0.6667, 0.3333, 0.1134], ["Ga", 0.8333, 0.6667, 0.1134], ["Ga", 0.8333, 0.1667, 0.1134], ["N", 0.1667, 0.6667, 0.1274], ["N", 0.3333, 1.0, 0.1274], ["N", 0.1667, 0.1667, 0.1274], ["N", 0.3333, 0.5, 0.1274], ["N", 0.5, 0.8333, 0.1274], ["N", 0.5, 0.3333, 0.1274], ["N", 0.6667, 0.6667, 0.1274], ["N", 0.8333, 1.0, 0.1274], ["N", 0.6667, 0.1667, 0.1274], ["N", 0.8333, 0.5, 0.1274], ["N", 0.0, 0.8333, 0.1274], ["N", 1.0, 0.3333, 0.1274], ["Ga", 0.1667, 0.6667, 0.1701], ["Ga", 0.3333, 1.0, 0.1701], ["Ga", 0.1667, 0.1667, 0.1701], ["Ga", 0.3333, 0.5, 0.1701], ["Ga", 0.5, 0.8333, 0.1701], ["Ga", 0.5, 0.3333, 0.1701], ["Ga", 0.6667, 0.6667, 0.1701], ["Ga", 0.8333, 1.0, 0.1701], ["Ga", 0.6667, 0.1667, 0.1701], ["Ga", 0.8333, 0.5, 0.1701], ["Ga", 0.0, 0.8333, 0.1701], ["Ga", 1.0, 0.3333, 0.1701], ["N", 0.0, 0.5, 0.1841], ["N", 0.1667, 0.8333, 0.1841], ["N", 0.0, 0.0, 0.1841], ["N", 0.1667, 0.3333, 0.1841], ["N", 0.3333, 0.6667, 0.1841], ["N", 0.3333, 0.1667, 0.1841], ["N", 0.5, 0.5, 0.1841], ["N", 0.6667, 0.8333, 0.1841], ["N", 0.5, 0.0, 0.1841], ["N", 0.6667, 0.3333, 0.1841], ["N", 0.8333, 0.6667, 0.1841], ["N", 0.8333, 0.1667, 0.1841], ["Ga", 0.0, 0.5, 0.2268], ["Ga", 0.1667, 0.8333, 0.2268], ["Ga", 0.0, 0.0, 0.2268], ["Ga", 0.1667, 0.3333, 0.2268], ["Ga", 0.3333, 0.6667, 0.2268], ["Ga", 0.3333, 0.1667, 0.2268], ["Ga", 0.5, 0.5, 0.2268], ["Ga", 0.6667, 0.8333, 0.2268], ["Ga", 0.5, 0.0, 0.2268], ["Ga", 0.6667, 0.3333, 0.2268], ["Ga", 0.8333, 0.6667, 0.2268], ["Ga", 0.8333, 0.1667, 0.2268], ["N", 0.1667, 0.6667, 0.2408], ["N", 0.3333, 1.0, 0.2408], ["N", 0.1667, 0.1667, 0.2408], ["N", 0.3333, 0.5, 0.2408], ["N", 0.5, 0.8333, 0.2408], ["N", 0.5, 0.3333, 0.2408], ["N", 0.6667, 0.6667, 0.2408], ["N", 0.8333, 1.0, 0.2408], ["N", 0.6667, 0.1667, 0.2408], ["N", 0.8333, 0.5, 0.2408], ["N", 0.0, 0.8333, 0.2408], ["N", 1.0, 0.3333, 0.2408], ["H", 0.3333, 1.0, 0.263], ["H", 0.1667, 0.1667, 0.263], ["H", 0.3333, 0.5, 0.263], ["H", 0.5, 0.8333, 0.263], ["H", 0.6667, 0.6667, 0.263], ["H", 0.6667, 0.1667, 0.263], ["H", 0.8333, 0.5, 0.263], ["H", 0.0, 0.8333, 0.263], ["H", 1.0, 0.3333, 0.263], ["N", 0.8072, 0.6492, 0.9592], ["Al", 0.0987, 0.6998, 0.8813], ["Al", 0.337, 0.4312, 0.7409], ["O", 0.9796, 0.9572, 0.9591], ["Al", 0.6543, 0.1653, 0.9457], ["O", 0.3924, 0.844, 0.7504], ["O", 0.6823, 0.1711, 0.7084], ["B", 0.1083, 0.2588, 0.7816], ["N", 0.567, 0.8537, 0.708], ["O", 0.6436, 0.6153, 0.7093], ["N", 0.0092, 0.5246, 0.9539], ["Al", 0.0046, 0.3291, 0.6654], ["Al", 0.0902, 0.4325, 0.8774], ["N", 0.859, 0.4592, 0.8118], ["O", 0.9475, 0.9189, 0.8531], ["N", 0.4152, 0.6786, 0.8033], ["O", 0.1772, 0.866, 0.6527], ["N", 0.5112, 0.4891, 0.6558], ["Al", 0.5467, 0.9989, 0.7267], ["N", 0.4515, 0.8469, 0.8605], ["Al", 0.4132, 0.4833, 0.8789], ["B", 0.4956, 0.054, 0.8952], ["O", 0.1577, 0.6065, 0.7913], ["N", 0.375, 0.9242, 0.9096], ["O", 0.6712, 0.3621, 0.7542], ["O", 0.9887, 0.7818, 0.8063], ["Al", 0.3259, 0.7702, 0.7865], ["Al", 0.5217, 0.3175, 0.776], ["N", 0.194, 0.6066, 0.8986], ["N", 0.493, 0.4985, 0.9563], ["Al", 0.9287, 0.6207, 0.9355], ["Al", 0.6232, 0.4541, 0.7247], ["N", 0.8438, 0.6575, 0.6547], ["N", 0.8206, 0.191, 0.9584], ["Al", 0.9798, 0.5122, 0.7795], ["N", 0.287, 0.1825, 0.9582], ["O", 0.2023, 0.8869, 0.9607], ["Al", 0.0157, 0.2474, 0.8304], ["Al", 0.3403, 0.4827, 0.6691], ["Al", 0.1183, 0.5002, 0.7275], ["N", 0.9276, 0.6437, 0.765], ["Al", 0.9622, 0.3362, 0.9406], ["Al", 0.8597, 0.9991, 0.6701], ["Al", 0.383, 0.7561, 0.8944], ["Al", 0.5156, 0.2907, 0.853], ["O", 0.8131, 0.8461, 0.6924], ["O", 0.3344, 0.2764, 0.8582], ["Al", 0.8171, 0.8144, 0.9469], ["N", 0.1872, 0.8638, 0.857], ["N", 0.6698, 0.3191, 0.6543], ["Al", 0.1273, 0.2413, 0.7123], ["Al", 0.4972, 0.6687, 0.9448], ["N", 0.3667, 0.9909, 0.7085], ["Al", 0.1881, 0.5675, 0.94], ["N", 0.4112, 0.9532, 0.8046], ["Al", 0.9965, 0.9648, 0.7194], ["Al", 0.6526, 0.4759, 0.9462], ["Al", 0.0062, 0.8253, 0.6683], ["O", 0.1686, 0.3555, 0.651], ["N", 0.8403, 0.1551, 0.6554], ["O", 0.5885, 0.7295, 0.7545], ["Al", 0.7881, 0.1675, 0.8851], ["Al", 0.2418, 0.5151, 0.8155], ["N", 0.9518, 0.5678, 0.8608], ["N", 0.2942, 0.5638, 0.739], ["N", 0.0532, 0.4335, 0.8368], ["O", 0.6611, 0.8071, 0.96], ["O", 0.2027, 0.0622, 0.8131], ["Al", 0.0827, 0.9096, 0.8331], ["N", 0.5115, 0.99, 0.6551], ["Al", 0.5078, 0.3217, 0.6665], ["Al", 0.8181, 0.028, 0.7723], ["O", 0.8571, 0.9298, 0.7459], ["Al", 0.3058, 0.0235, 0.787], ["Al", 0.4696, 0.7207, 0.8417], ["Al", 0.6753, 0.1587, 0.6687], ["Al", 0.3091, 0.3484, 0.9451], ["Al", 0.3556, 0.1433, 0.7222], ["O", 0.0951, 0.2675, 0.8681], ["N", 0.6708, 0.6179, 0.8096], ["O", 0.9689, 0.4633, 0.653], ["Al", 0.2012, 0.214, 0.8854], ["O", 0.1819, 0.1101, 0.7202], ["O", 0.5085, 0.0219, 0.9639], ["N", 0.9204, 0.34, 0.8989], ["N", 0.1431, 0.0439, 0.9028], ["O", 0.4959, 0.2972, 0.7048], ["O", 0.8331, 0.0991, 0.8547], ["O", 0.3966, 0.1523, 0.7599], ["Al", 0.5124, 0.8243, 0.6692], ["N", 0.0354, 0.8269, 0.7083], ["O", 0.3373, 0.5403, 0.852], ["O", 0.9821, 0.9631, 0.6506], ["O", 0.6667, 0.0548, 0.7592], ["N", 0.0242, 0.7608, 0.9093], ["N", 0.806, 0.4827, 0.7075], ["N", 0.366, 0.6555, 0.6577], ["Al", 0.9768, 0.8792, 0.8915], ["Al", 0.7807, 0.3297, 0.7306], ["O", 0.7001, 0.1997, 0.811], ["Al", 0.38, 0.9442, 0.8447], ["N", 0.487, 0.6611, 0.9048], ["O", 0.3147, 0.3609, 0.9066], ["O", 0.367, 0.1564, 0.6532], ["Al", 0.3044, 0.2518, 0.8198], ["B", 0.0382, 0.7765, 0.7775], ["O", 0.8058, 0.8208, 0.9076], ["Al", 0.2103, 0.8428, 0.7277], ["N", 0.2067, 0.3342, 0.8056], ["Al", 0.6891, 0.6704, 0.6713], ["N", 0.4809, 0.2847, 0.8134], ["O", 0.3009, 0.3776, 0.7021], ["N", 0.7041, 0.9239, 0.8032], ["Al", 0.8199, 0.4338, 0.8844], ["O", 0.0549, 0.3608, 0.702], ["B", 0.9649, 0.496, 0.8369], ["O", 0.1143, 0.6543, 0.7209], ["B", 0.6411, 0.6179, 0.8404], ["O", 0.9738, 0.0969, 0.6995], ["N", 0.4405, 0.1062, 0.8716], ["B", 0.7464, 0.3216, 0.8241], ["N", 0.6345, 0.123, 0.9061], ["O", 0.7046, 0.3245, 0.8539], ["N", 0.1694, 0.8716, 0.7663], ["N", 0.3526, 0.7102, 0.9569], ["Al", 0.606, 0.0285, 0.7974], ["N", 0.9697, 0.1692, 0.7914], ["Al", 0.5998, 0.7286, 0.7926], ["Al", 0.6523, 0.6989, 0.8881], ["N", 0.6515, 0.7534, 0.8509], ["O", 0.9514, 0.4031, 0.7491], ["N", 0.1593, 0.3857, 0.953], ["Al", 0.8246, 0.6112, 0.8009], ["Al", 0.8266, 0.4855, 0.6677], ["Al", 0.9468, 0.6462, 0.724], ["Al", 0.1546, 0.0149, 0.9443], ["Al", 0.2634, 0.9821, 0.8892], ["Al", 0.7004, 0.8007, 0.7238], ["O", 0.1589, 0.2871, 0.7522], ["O", 0.6696, 0.8249, 0.6517], ["O", 0.6398, 0.3182, 0.9604], ["O", 0.761, 0.4882, 0.9147], ["Al", 0.4435, 0.7279, 0.736], ["N", 0.5905, 0.5158, 0.8652], ["Al", 0.3565, 0.8844, 0.9483], ["Al", 0.3485, 0.9916, 0.6682], ["Al", 0.7871, 0.9313, 0.8393], ["O", 0.4852, 0.4279, 0.7527]]}, "definitions": "The barrier for holes is the channel's valence edge less the insulator's, and that for electrons is the insulator's conduction edge less the channel's. By our own rule, the glass's valence edge passes over one filled level for every 20 anions, which in oxides usually puts it 0.2 to 0.7 eV under the highest, and with nitrogen can put it further. Its conduction edge passes over up to as many empty levels that are spread over fewer than ten atoms.", "run_times": ["r²SCAN and HSE06 on the channel's crystal (4 atoms): 11 s on 16 vCPUs (Intel Xeon).", "melt, quench and vibrations of the glass with PET-MAD, 6 runs (132 atoms): 3,416 to 4,299 s each on 4 vCPUs (AMD EPYC).", "r²SCAN relaxation of the glass in the DFT code, 6 runs (132 atoms): 157 to 301 s each on 16 vCPUs (AMD EPYC, Intel Xeon).", "levels of the glass in the DFT code, once with HSE06 and twice with dielectric-dependent PBE0, 6 runs (132 atoms): 135 to 300 s each on 16 vCPUs (AMD EPYC, Intel Xeon).", "melt and quench of the insulator on the channel with PET-MAD, 10 runs (316 atoms): 812 to 3,487 s each on 16 vCPUs (AMD EPYC, Intel Xeon).", "r²SCAN relaxation of the stack in the DFT code, 10 runs (406 atoms): 387 to 1,440 s each on 16 vCPUs (AMD EPYC, Intel Xeon)."]}